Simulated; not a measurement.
{"title": "On GaF₃(01-12) at its sixfold site, one Ga atom takes 1 Me₂amd in exchange for the surface's halide", "sort": "ligand exchange", "process": "A model of a step in thermal atomic layer etching. Materials and reagents are varied systematically, so this pair needn't be a known or workable etch.", "surface": "GaF₃(01-12) at its sixfold site. The reacting atom is one of the top Ga atoms, chosen for its bonds to F. It starts with 6 F as neighbours, of which 1 F is terminal.", "notation": "Each energy is that of its equation's right side less the left, so it's negative where energy is released. What isn't in square brackets is a gas. Me₂amd is N,N'-dimethylacetamidinate.", "series": [{"series": "On fluorides and fluorinated surfaces, a metal atom takes 1 Me₂amd in exchange for the surface's halide", "what_changes": "the surface", "here": "GaF₃(01-12) at its sixfold site"}, {"series": "On surfaces of GaF₃, a metal atom takes 1 Me₂amd in exchange for the surface's halide", "what_changes": "the face or the site", "here": "GaF₃(01-12) at its sixfold site"}, {"series": "On GaF₃(01-12) at its sixfold site, one Ga atom takes 1 of an anionic ligand in exchange for the surface's halide", "what_changes": "the ligand", "here": "Me₂amd"}, {"series": "On GaF₃(01-12) at its sixfold site, one Ga atom takes one Me₂amd after another", "what_changes": "their number", "here": 1}], "method": {"slab": "The slab was cut from the crystal, at r²SCAN+rVV10's lattice, as a stoichiometric and nonpolar one whose ending the learned potential PET-MAD chose. Both its sides were relaxed in r²SCAN+rVV10 before its lowest atoms were held. For this record DFT relaxed all but the 56 held atoms of the slab's 192 (Ga₄₈F₁₄₄), in a periodic cell of 14.21 by 14.21 Å at 86° (2.01 nm²) that is 30 Å high.", "dft": "Plane-wave PAW DFT in our DFT code, with a cutoff of 570 eV (around which the plane waves fade out), the Γ point alone, Gaussian smearing of 0.02 eV and a dipole correction. Each gas is one molecule in a box, at the same cutoff. Structures were converged on r²SCAN+rVV10's own forces, to 0.03 eV/Å unless a doubt says otherwise, by our optimiser, in which a learned potential only chooses the next point. Each energy is then a single point with a search for lower electronic states, magnetic ones included. The values in HSE06-D3(BJ), rev-vdW-DF2, RPBE and ωB97M-V are such single points on r²SCAN+rVV10's structures, and not those methods' own minima or saddles. RPBE has no dispersion term, so can put a state that dispersion binds, as it does a large adsorbed molecule, far too high.", "search": "Each changed surface was searched with the potential PET-MAD-S 1.6, learned from r²SCAN without spin, with D3(BJ) added, in 144 to 816 relaxations from random starts, short hot dynamics, ligands placed anew and hops of anions. Only forms in which every ligand is whole and bonded to the reacting atom, and no other metal atom has moved by over 1.6 Å, were counted. Those counts include a deeper search, from new starts and with more moves of anions, for the surface without its Ga atom and 3 F. The vacancy was also searched without the limit on moves. Molecules' shapes and spins were searched with the learned potential OrbMol-v2. DFT relaxed the lowest one or few of each, and its own lowest is given. A lower form may exist.", "crystal": "The bulk crystal is GaF₃ in the space group R-3c, relaxed in r²SCAN+rVV10, with a 5×5×5 mesh of k-points."}, "known_errors": ["This sort missed our check against the temperatures at which chlorosilanes and TiCl₄ begin to etch fluoride powders, which tests only an order. Over 17 cases, the energy of an atom's whole removal from one flat face in r²SCAN+rVV10 put 28 of 38 like pairs (74%) in the measured order, where the mark was 75% and chance gives 50%. Those cases rest on seven slabs, and no other ligand or sort of surface was tested.", "A search with twice the effort and another seed led DFT to a form of one of the changed surfaces over 0.1 eV lower in 11 of 46 repeated cases (by up to 1.33 eV). Those repeats were made without any deeper search. On halides, slabs with 1.5 to 2.1 times the atoms changed 12 cases' energies by 0.076 eV on average (2.1% of their mean size), and by at most 0.22. VASP, on the same structures and where it found the same total moments, changed 26 cases' energies by 0.035 eV on average (1.3% of their mean size), and by at most 0.18. A finer k-mesh changed 24 cases' energies by 0.007 eV on average (0.2% of their mean size), and by at most 0.08.", "With two or more ligands on the atom, one search alone can miss a far lower form. ", "Molecules and crystals passed our check of the changes between like cases, against measured or tabulated enthalpies, which include the vibrations that these energies lack. r²SCAN+rVV10's mean errors, with their shares of the enthalpies' mean size, were 0.17 eV (5%) for 19 sublimations of halides, 0.10 eV (9%) for 13 gaseous dimers and adducts, 0.31 eV (33%) for 9 gas reactions that each exchange two to four F for Cl (half of it from InF₃ alone) and 0.33 eV (35%) for 4 reactions that form gaseous acetylacetonates. In the first two groups its values mostly lie above the enthalpies. On r²SCAN+rVV10's structures the four shares were 4, 8, 50 and 52% in HSE06-D3(BJ); 11, 10, 39 and 46% in rev-vdW-DF2; 43, 42, 41 and 53% in RPBE; 4, 5, 35 and 24% in ωB97M-V.", "Energies are electronic ones, extrapolated to no smearing, with no zero-point, thermal or entropy terms and no spin–orbit coupling. They hold for this slab and coverage, and the slab's size wasn't varied for this case.", "These are differences between minima. No barrier was calculated, nor any decomposition of the ligands, and each gas is the one written molecule, though some would condense or form larger ones."], "values": [{"quantity": "energy to take up the last ligand from its acid", "definition": "[the starting surface] + H(Me₂amd) → [the surface with 1 Me₂amd on its Ga atom and 1 F fewer] + HF", "eV": {"r²SCAN+rVV10": -1.57, "HSE06-D3(BJ)": -1.48, "rev-vdW-DF2": -1.42, "RPBE": -0.28, "ωB97M-V": -1.61}, "agreement": "The 4 methods with dispersion agree on the sign, and span 0.19 eV, or 12% of r²SCAN+rVV10's value. RPBE, without dispersion, has the same sign as r²SCAN+rVV10."}, {"quantity": "energy for the atom to leave with its ligands", "definition": "[the surface with 1 Me₂amd on its Ga atom and 1 F fewer] → [the surface without its Ga atom and 3 F] + GaF₂(Me₂amd)", "eV": {"r²SCAN+rVV10": 5.49, "HSE06-D3(BJ)": 4.82, "rev-vdW-DF2": 4.37, "RPBE": 1.84, "ωB97M-V": 5.28}, "agreement": "The 4 methods with dispersion agree on the sign, and span 1.12 eV, or 20% of r²SCAN+rVV10's value. RPBE, without dispersion, has the same sign as r²SCAN+rVV10."}, {"quantity": "energy for the atom to leave as its plain halide", "definition": "[the starting surface] → [the surface without its Ga atom and 3 F] + GaF₃", "eV": {"r²SCAN+rVV10": 4.67, "HSE06-D3(BJ)": 4.11, "rev-vdW-DF2": 3.62, "RPBE": 2.06, "ωB97M-V": 4.39}, "agreement": "The 4 methods with dispersion agree on the sign, and span 1.05 eV, or 22% of r²SCAN+rVV10's value. RPBE, without dispersion, has the same sign as r²SCAN+rVV10."}, {"quantity": "energy of the whole removal from this site", "definition": "[the starting surface] + H(Me₂amd) → [the surface without its Ga atom and 3 F] + GaF₂(Me₂amd) + HF", "eV": {"r²SCAN+rVV10": 3.93, "HSE06-D3(BJ)": 3.34, "rev-vdW-DF2": 2.95, "RPBE": 1.55, "ωB97M-V": 3.66}, "agreement": "The 4 methods with dispersion agree on the sign, and span 0.98 eV, or 25% of r²SCAN+rVV10's value. RPBE, without dispersion, has the same sign as r²SCAN+rVV10."}, {"quantity": "energy of the vacancy's healing", "definition": "[the surface without its Ga atom and 3 F] → [the surface without its Ga atom and 3 F, with its other metal atoms free to change sites]", "eV": {"r²SCAN+rVV10": -0.97, "HSE06-D3(BJ)": -0.92, "rev-vdW-DF2": -0.96, "RPBE": -1.15, "ωB97M-V": -0.94}, "agreement": "The 4 methods with dispersion agree on the sign, and span 0.05 eV, or 5% of r²SCAN+rVV10's value. RPBE, without dispersion, has the same sign as r²SCAN+rVV10."}, {"quantity": "energy of the whole removal from the bulk crystal", "definition": "[one Ga atom's share of the bulk crystal] + H(Me₂amd) → GaF₂(Me₂amd) + HF", "eV": {"r²SCAN+rVV10": 2.19, "HSE06-D3(BJ)": 1.76, "rev-vdW-DF2": 1.54, "RPBE": 0.63, "ωB97M-V": 2.03}, "agreement": "The 4 methods with dispersion agree on the sign, and span 0.65 eV, or 30% of r²SCAN+rVV10's value. RPBE, without dispersion, has the same sign as r²SCAN+rVV10."}], "notes": ["The energies of leaving and removal are to the vacancy at the atom's own site. Adding the energy of healing gives them once its neighbours have moved."], "states": {"about": "All of these are r²SCAN+rVV10's, unless a key names another method. An atom's number is its place in the cell, and a bonded neighbour is any atom within about 1.3 times the sum of the covalent radii. A slab's gap and edges are those of the whole thin slab at its k-points, surface states and underside included, so they aren't the material's own. Where a molecule has no bound empty level, its LUMO is a state of its box. The dipole is the whole cell's, and is positive where its positive end is on top. Numbers differ from state to state. Positions are those of the reacting atom, its ligands and their bonded neighbours, or of the atoms around a vacancy, with the vacuum along +z.", "each": [{"state": "the starting surface", "formula": "Ga₄₈F₁₄₄", "bonded_neighbours_Å": {"Ga46": "F182 1.74, F141 1.92, F149 1.94, F171 1.94, F168 1.96, F128 1.96"}, "bonds_that_tie_it_to_the_surface_Å": {"Ga46": [1.92, 1.94, 1.94, 1.96, 1.96]}, "bader_charges_e": {"Ga46": 2.22}, "gap_eV": {"r²SCAN+rVV10": 4.49, "HSE06-D3(BJ)": 6.03}, "band_edges_from_the_vacuum_eV": {"r²SCAN+rVV10": {"highest_filled": -10.25, "lowest_empty": -5.76}, "HSE06-D3(BJ)": {"highest_filled": -11.43, "lowest_empty": -5.4}}, "dipole_e_Å": 0.0, "positions_Å": "Ga46 4.77 7.76 15.10; F128 5.06 7.21 13.24; F141 6.63 7.32 15.37; F149 4.32 5.91 15.44; F168 5.35 9.52 14.47; F171 2.97 8.10 14.45; F182 4.41 8.32 16.70"}, {"state": "the surface with 1 Me₂amd on its Ga atom and 1 F fewer", "formula": "Ga₄₈C₄H₉N₂F₁₄₃", "other_starts_relaxed_by_dft_lie_higher_by_eV": [0.0, 0.13, 0.34], "bonded_neighbours_Å": {"Ga46": "F171 1.88, F149 1.94, F141 1.96, F128 1.96, F168 1.98, N192 1.91"}, "bonds_that_tie_it_to_the_surface_Å": {"Ga46": [1.88, 1.94, 1.96, 1.96, 1.98]}, "ligands'_bonds_to_metal_atoms_Å": ["Me₂amd: N192–Ga46 1.91, N196–Ga44 1.96"], "rise_from_its_starting_place_Å": -0.06, "bader_charges_e": {"Ga46": 2.14, "N192": -1.31, "N196": -1.3, "sum over the ligands": -0.37}, "gap_eV": {"r²SCAN+rVV10": 2.2, "HSE06-D3(BJ)": 3.2}, "band_edges_from_the_vacuum_eV": {"r²SCAN+rVV10": {"highest_filled": -6.85, "lowest_empty": -4.66}, "HSE06-D3(BJ)": {"highest_filled": -7.48, "lowest_empty": -4.28}}, "dipole_e_Å": 1.24, "positions_Å": "Ga44 1.35 7.72 14.99; Ga46 4.70 7.77 15.04; F128 5.12 7.20 13.21; F141 6.58 7.36 15.38; F149 4.30 5.91 15.41; F168 5.37 9.55 14.48; F171 3.04 8.17 14.24; N192 4.22 8.42 16.77; C193 5.27 9.21 17.42; C194 3.03 8.30 17.38; C195 2.91 8.91 18.74; N196 1.98 7.67 16.85; C197 0.85 7.39 17.76; H198 6.19 9.12 16.86; H199 5.00 10.27 17.49; H200 5.47 8.85 18.44; H201 3.38 8.28 19.50; H202 1.87 9.07 19.02; H203 3.41 9.88 18.77; H204 0.21 8.27 17.90; H205 0.26 6.59 17.35; H206 1.22 7.05 18.73"}, {"state": "H(Me₂amd)", "formula": "C₄H₁₀N₂", "other_starts_relaxed_by_dft_lie_higher_by_eV": [0.05], "bonded_neighbours_Å": {"H1": "N2 1.00"}, "bader_charges_e": {"H1": 0.39, "N6": -1.24}}, {"state": "HF", "formula": "HF", "bonded_neighbours_Å": {"H1": "F2 0.92"}, "bader_charges_e": {"H1": 0.72, "F2": -0.72}}, {"state": "the surface without its Ga atom and 3 F", "formula": "Ga₄₇F₁₄₁", "other_starts_relaxed_by_dft_lie_higher_by_eV": [0.04, 0.28, 0.29, 0.38], "bonded_neighbours_Å": {"F178": "Ga34 1.86, Ga44 2.02", "F165": "Ga42 1.74", "F140": "Ga31 1.74", "F127": "Ga25 1.88, Ga34 1.93", "Ga34": "F147 1.80, F148 1.85, F178 1.86, F127 1.93, F170 1.94", "Ga44": "F168 1.84, F95 1.85, F171 1.87, F169 1.95, F178 2.02, F179 2.05", "Ga35": "F177 1.73, F162 1.84, F142 1.87, F149 1.89, F143 1.94"}, "gap_eV": {"r²SCAN+rVV10": 4.25, "HSE06-D3(BJ)": 5.78}, "dipole_e_Å": 0.52, "positions_Å": "Ga34 4.30 5.63 14.39; Ga35 4.36 0.48 15.04; Ga44 1.24 7.34 14.86; F127 5.02 6.93 13.16; F140 6.70 7.30 15.70; F165 5.46 9.54 14.65; F178 3.23 7.01 15.01"}, {"state": "GaF₂(Me₂amd)", "formula": "GaC₄H₉N₂F₂", "bonded_neighbours_Å": {"Ga1": "F3 1.75, F2 1.75, N4 1.96, N8 1.96, C6 2.38"}, "bader_charges_e": {"Ga1": 1.96, "F2": -0.74, "F3": -0.74, "N4": -1.34, "N8": -1.34}, "homo_lumo_gap_eV": {"r²SCAN+rVV10": 4.6, "HSE06-D3(BJ)": 5.57}, "positions_Å": "Ga1 7.92 10.41 8.91; F2 8.85 11.78 9.47; F3 6.37 10.86 8.24; N4 8.90 8.96 8.01; C5 9.62 8.57 6.83; C6 8.68 8.16 9.05; C7 9.17 6.75 9.11; N8 7.98 8.77 10.00; C9 7.59 8.18 11.25; H10 10.64 8.25 7.06; H11 9.12 7.76 6.29; H12 9.69 9.43 6.16; H13 8.84 6.25 10.02; H14 8.82 6.20 8.24; H15 10.26 6.74 9.08; H16 8.45 7.89 11.86; H17 6.95 7.30 11.11; H18 7.02 8.91 11.82"}, {"state": "GaF₃", "formula": "GaF₃", "bonded_neighbours_Å": {"Ga1": "F4 1.72, F2 1.72, F3 1.72"}, "bader_charges_e": {"Ga1": 2.07, "F4": -0.69}}, {"state": "the surface without its Ga atom and 3 F, with its other metal atoms free to change sites", "formula": "Ga₄₇F₁₄₁", "other_starts_relaxed_by_dft_lie_higher_by_eV": [0.09, 0.1, 0.11, 0.23], "bonded_neighbours_Å": {"F168": "Ga31 1.72", "Ga31": "F168 1.72, F139 1.84, F138 1.90, F165 1.91, F127 2.01", "F165": "Ga42 1.85, Ga31 1.91", "F127": "Ga25 1.86, Ga31 2.01", "Ga34": "F140 1.72, F149 1.84, F147 1.87, F146 1.92, F171 1.93", "Ga36": "F177 1.76, F146 1.85, F89 1.87, F101 1.88, F104 1.91", "Ga44": "F95 1.85, F170 1.86, F169 1.89, F172 1.95, F97 1.98, F96 1.99", "Ga15": "F174 1.71, F179 1.89, F137 1.90, F99 1.91, F95 1.92"}, "gap_eV": {"r²SCAN+rVV10": 4.44, "HSE06-D3(BJ)": 5.98}, "dipole_e_Å": 0.3}]}, "run_times": ["r²SCAN+rVV10 relaxation in our DFT code, with the learned potential PET-MAD choosing the steps, 15 runs (188 to 206 atoms): 59 to 524 s each on 16 vCPUs (AMD EPYC, Intel Xeon).", "r²SCAN+rVV10 single point in our DFT code, with a search for lower electronic states, 15 runs (188 to 206 atoms): 106 to 565 s each on 16 vCPUs (AMD EPYC, AMD EPYC 9755, Intel Xeon, Intel Xeon 6975P-C, Intel Xeon Platinum 8259CL).", "search for low forms with the learned potential PET-MAD and D3(BJ), 6 runs (188 to 206 atoms): 2,120 to 7,523 s each on 16 vCPUs (AMD EPYC, Intel Xeon).", "rev-vdW-DF2 single point in our DFT code, with a search for lower electronic states, 4 runs (188 to 206 atoms): 71 to 179 s each on 16 vCPUs (AMD EPYC, Intel Xeon).", "RPBE single point in our DFT code, with a search for lower electronic states, 4 runs (188 to 206 atoms): 50 to 232 s each on 16 vCPUs (AMD EPYC, Intel Xeon).", "HSE06-D3(BJ) single point in our DFT code, with a search for lower electronic states (192 atoms): 21 s on one H200.", "ωB97M-V single point in our DFT code, with a search for lower electronic states (192 atoms): 58 s on one H200.", "HSE06-D3(BJ) single point in our DFT code, with a search for lower electronic states (206 atoms): 30 s on one H100.", "ωB97M-V single point in our DFT code, with a search for lower electronic states, 3 runs (188 to 206 atoms): 56 to 74 s each on one H100.", "search for a molecule's low forms with the learned potential OrbMol-v2, 4 runs (2 to 18 atoms): 16 to 81 s each on 8 vCPUs (AMD EPYC).", "r²SCAN+rVV10 relaxation of a molecule in our DFT code, with the learned potential OrbMol-v2 choosing the steps, 5 runs (2 to 18 atoms): 12 to 36 s each on 16 vCPUs (AMD EPYC, Intel Xeon).", "r²SCAN+rVV10 single point of a molecule in our DFT code, with a search for lower electronic states, 4 runs (2 to 16 atoms): 29 to 47 s each on 8 vCPUs (AMD EPYC).", "rev-vdW-DF2 single point of a molecule in our DFT code, with a search for lower electronic states, 3 runs (2 to 16 atoms): 18 to 47 s each on 8 vCPUs (AMD EPYC).", "RPBE single point of a molecule in our DFT code, with a search for lower electronic states, 3 runs (2 to 16 atoms): 9 to 29 s each on 8 vCPUs (AMD EPYC).", "HSE06-D3(BJ) single point of a molecule in our DFT code, with a search for lower electronic states, 2 runs (16 to 18 atoms): 27 to 115 s each on 16 vCPUs (AMD EPYC, Intel Xeon).", "ωB97M-V single point of a molecule in our DFT code, with a search for lower electronic states, 2 runs (16 to 18 atoms): 129 to 269 s each on 16 vCPUs (AMD EPYC, Intel Xeon).", "HSE06-D3(BJ) single point of a molecule in our DFT code, with a search for lower electronic states, 2 runs (2 to 4 atoms): 19 to 23 s each on 8 vCPUs (AMD EPYC).", "ωB97M-V single point of a molecule in our DFT code, with a search for lower electronic states, 2 runs (2 to 4 atoms): 61 to 66 s each on 8 vCPUs (AMD EPYC).", "HSE06-D3(BJ) single point in our DFT code, with a search for lower electronic states, 2 runs (188 atoms): 686 to 738 s each on 16 vCPUs (AMD EPYC, Intel Xeon).", "a run of our DFT code that needed more memory, 2 runs (188 atoms): 745 to 1,726 s each on 16 vCPUs (Intel Xeon).", "r²SCAN+rVV10 single point of a molecule in our DFT code, with a search for lower electronic states (18 atoms): 50 s on 16 vCPUs (AMD EPYC).", "rev-vdW-DF2 single point of a molecule in our DFT code, with a search for lower electronic states (18 atoms): 38 s on 16 vCPUs (Intel Xeon).", "RPBE single point of a molecule in our DFT code, with a search for lower electronic states (18 atoms): 18 s on 16 vCPUs (Intel Xeon).", "r²SCAN+rVV10 single point of the bulk crystal in our DFT code, with a search for lower electronic states (8 atoms): 5 s on 16 vCPUs (AMD EPYC).", "rev-vdW-DF2 single point of the bulk crystal in our DFT code, with a search for lower electronic states (8 atoms): 5 s on 16 vCPUs (AMD EPYC).", "RPBE single point of the bulk crystal in our DFT code, with a search for lower electronic states (8 atoms): 4 s on 16 vCPUs (AMD EPYC).", "HSE06-D3(BJ) single point of the bulk crystal in our DFT code, with a search for lower electronic states (8 atoms): 56 s on 16 vCPUs (AMD EPYC).", "ωB97M-V single point of the bulk crystal in our DFT code, with a search for lower electronic states (8 atoms): 18 s on one H200."]}